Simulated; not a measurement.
{"formula": "Y2O2(SO4)", "space_group": "C2/c", "property": "orbital make-up of the electronic states", "method": {"name": "r²SCAN, with Löwdin's projections of the states", "program": "our DFT code", "known_error": "In our tests on 61 crystals, our DFT code and VASP agreed within 0.05 eV on a centre and 1 point on a share nine times in ten, but another choice of orbitals often changes a share by 10 to 60% of itself, and typically moves a centre by 0.1 eV, or by 0.3 for an early metal's d and 0.7 for a metal's p."}, "notes": ["Our DFT code projects the states on free atoms' orbitals, made orthogonal by Löwdin's method, and our own script averages over energy, so counts and shares are approximate.", "A shell's centre is the mean energy of the middle 80% of its filled states, over all its element's atoms, and its marks are the means around their 10% and 90% points. Its count includes its share of the bonds, so a formally empty shell has one too.", "What a shell has below the lowest energy that is counted, as in the 2s bands of N, O and F, is left out, so its count can be short.", "Energies are from the valence-band top, and states are counted down to −12 eV. A shell may have gaps between its marks, so its centre is a mean and needn't be a level. Weight in a distant band can pull a mark far out, and the centre too.", "The shares of the highest filled and the lowest empty state are means over any states that are degenerate with them. Those within 0.3 eV can differ, since a flatter band nearby can outweigh that state.", "The rest of the states lies in shells that aren't named, such as most elements' outer s, or in no orbital, as between the atoms. Most metals' empty p shells aren't projected on, so their neighbours' counts and shares take in part of that weight.", "The d shell of Y is wide enough to take in part of the neighbours' states, so its weight in the filled states can be too high.", "The remaining notes are on the crystal's structure and ground state.", "The gap in r²SCAN is typically 20 to 30% too narrow, by our tests."], "structure": {"cell": {"a": 13.374, "b": 4.154, "c": 8.022, "beta": 108.01}, "sites": [["Y", "8f", 0.1718, 0.0092, 0.0847], ["S", "4e", 0, 0.4443, 0.25], ["O", "8f", 0.0002, 0.2322, 0.3996], ["O", "8f", 0.095, 0.3557, 0.7986], ["O", "8f", 0.2453, 0.4807, 0.623]], "relaxed_in": "r²SCAN", "starting_structure": "a calculated one from the Open Quantum Materials Database"}, "values": {"filled_shells": {"Y 4d": {"electrons_per_atom": 1.2, "centre_eV": -2.22, "lower_mark_eV": -6.0, "upper_mark_eV": -0.7}, "S 3p": {"electrons_per_atom": 1.2, "centre_eV": -6.96, "lower_mark_eV": -7.5, "upper_mark_eV": -5.1}, "O 2p": {"electrons_per_atom": 4.9, "centre_eV": -2.68, "lower_mark_eV": -6.8, "upper_mark_eV": -0.6}}, "shares_within_0.3_eV_of_the_valence_band_top_percent": {"O 2p": 93, "Y 4d": 4, "the rest": 3}, "shares_within_0.3_eV_of_the_conduction_band_bottom_percent": {"Y 4d": 92, "O 2p": 4, "S 3p": 1, "the rest": 3}, "shares_of_the_highest_filled_state_percent": {"O 2p": 95, "Y 4d": 3, "the rest": 3}, "shares_of_the_lowest_empty_state_percent": {"Y 4d": 94, "S 3p": 2, "O 2p": 1, "the rest": 2}}, "ground_state": {"method": "r²SCAN", "program": "our DFT code", "energy_above_hull_meV_per_atom": 0, "magnetic_order": "none"}, "run_times": {"this_property": ["Our DFT code, r²SCAN single point with density of states (18 atoms, 196 k-points, 1,568-point k-mesh for the density of states): 39 s on 16 vCPUs (AMD EPYC)."]}}